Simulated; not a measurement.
{"formula": "Ni3P", "space_group": "Cmcm", "property": "optical response and colour of a metal", "method": {"name": "r²SCAN", "program": "dft", "known_error": "In our tests on 21 metals, its reflectance near 633 nm missed the measured one by 4 percentage points in the median, but by 19 to 28 in copper, TiN and AuAl₂, and in an earlier test by 38 in VN."}, "notes": ["The spectrum is that of independent particles, without local fields or spin–orbit coupling. The free electrons' damping isn't calculated, but taken as 0.1 eV. The transitions between bands are smeared by 0.1 eV, and their lifetimes, which would smooth peaks and dips, are left out.", "A reflectance is a flat surface's at normal incidence, and the colour is that of its mirror reflection in daylight. They and ε are means over polarisations. The film is free-standing and has that mean ε, and the sunlight is AM1.5G. The sphere is far smaller than the wavelength, and a value for a range is a mean over photon energy.", "The lowest plasmon is taken as the first energy at which ε₁ rises through zero with an ε₂ under 2, or under 5 if that zero is sharp. The strongest peak of energy loss can lie far higher. Over 8 eV ε₁ often grazes zero, so the plasmon can be many eV wide, and another zero could have counted. Its energy hasn't been tested against measurement."], "caution": "The crystal's structure or ground state is in some doubt; see the notes after the results.", "values": {"unscreened_plasma_energy_of_free_electrons_eV": 4.1, "least_unscreened_plasma_energy_over_polarisations_eV": 3.25, "polarisation_of_plasmon_and_onset": "along b", "lowest_plasmon_eV": 21.05, "interband_onset_eV": null, "reflectance_percent": {"450 nm": 45, "550 nm": 51, "633 nm": 56, "650 nm": 57}, "permittivity_at_633_nm": {"ε1": -3.7, "ε2": 17}, "interband_ε2": {"0.5 eV": 41, "0.75 eV": 45, "1 eV": 38, "1.25 eV": 34, "1.5 eV": 27, "2 eV": 17, "3 eV": 12, "5 eV": 7.0}, "plasmonic_quality_−ε1/ε2_at_633_nm": 0.21, "colour_CIELAB": {"L*": 77, "a*": 3, "b*": 6, "C*": 7}, "sunlight_absorbed_by_an_opaque_piece_percent": 42, "daylight_through_a_10_nm_film_percent": 30, "width_of_hyperbolic_range_eV": 0.0, "absorption_of_a_small_sphere_in_water_um2_per_um3": {"400 to 700 nm": 18, "700 to 1350 nm": 5.0}, "mean_interband_ε2_from_800_to_2500_nm": 38}, "structure": {"cell": {"a": 3.353, "b": 7.785, "c": 6.58}, "sites": [["Ni", "4c", 0, 0.0567, 0.25], ["Ni", "8f", 0, 0.3563, 0.0588], ["P", "4c", 0, 0.7593, 0.25]], "relaxed_in": "r²SCAN", "starting_structure": "a calculated one from the Alexandria database"}, "ground_state": {"method": "r²SCAN", "program": "dft", "energy_above_hull_meV_per_atom": 7, "magnetic_order": "none"}, "notes_on_the_results": {"notes": ["The free electrons' plasma energy is 4.10 eV (3.8 along a, 5.1 along b and 3.3 along c). The plasmon is given for light polarised along b, where the crystal conducts best. That polarisation's ε₁ first rises through zero at 2.59 eV, but with an ε₂ of 10 that is too damped to count as a plasmon. The lowest zero that is sharp, or has little loss, is the plasmon at 21.05 eV.", "Up to 8 eV, the mean ε₂ of the transitions between bands has a local peak of 46 at 0.7 eV. For light polarised along b, the ε₂ of the transitions between bands is already over 1 at 0.3 eV, the lowest energy that is looked at, so no onset is given. A clear window, in which it stays under 1 just above the plasmon, is looked for only where the plasmon lies under 5 eV.", "At 633 nm, depending on the polarisation, it reflects 57% along a, 52% along b and 60% along c, a contrast of 8 points.", "The absorption of a small sphere of it in water has no strong, clear peak between 0.5 and 5 eV, but rises to 65 μm² per μm³ by 5 eV. The sphere's plasmon needs ε₁ near −3.5 and a small ε₂.", "From 2.34 eV to 4.93 eV, ε₁ is negative for one polarisation and positive for another, and that is the widest of several such stretches. But to count as hyperbolic it has to be larger in size than ε₂ in both, and no such range is 0.05 eV wide. Within that stretch it comes nearest at 4.47 eV, where ε is 1.4 + 8.1i along a, 0.08 + 8.4i along b and −1.3 + 7.6i along c.", "The remaining notes are on the crystal's structure and ground state.", "The crystal lies 7 meV per atom above another structure of this formula, a measured one (COD 9011823) in space group I-4."]}, "run_times": {"this_property": ["r²SCAN single point with independent-particle optics (8 atoms, 800 k-points, 60 empty bands): 13 min on 4 vCPUs (AMD EPYC)."]}}